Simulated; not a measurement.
{"formula": "Li3CrPu3S8", "space_group": "R-3m", "property": "band gap", "method": {"name": "HSE06, without phonons or spin–orbit coupling", "program": "dft", "known_error": "We have no test on such magnets, and in our tests on four magnetic dioxides of actinides HSE06 missed the measured gap by 0.3 eV on average."}, "notes": ["Whether the gap is direct is judged in the zone of the magnetic cell, which is twice as large as the crystal's primitive cell and folds its bands.", "HSE06 can open a false gap in a magnetic chalcogenide, pnictide or intermetallic compound of V, Cr, Fe, Co or Ni that is really a metal, or make a real gap far too wide: in one of our tests three times the measured one.", "HSE06 with spin–orbit coupling isn't set up here for magnets.", "Spin–orbit coupling, which is left out, splits a partly filled f shell, and may change this gap markedly.", "The remaining notes are on the crystal's structure and ground state.", "A partly filled 5f shell has several states in r²SCAN, and a calculation can end in one that is up to 0.1 eV per atom above the lowest, with another gap and another ranking of the magnetic orders.", "Without a U, r²SCAN can turn an insulating sulfide or selenide with moments into a metal, as r²SCAN did GaV₄S₈ in our tests, though most such metals had no gap in HSE06 either.", "r²SCAN can give a metal moments that are too large, or that the real one lacks, and can choose the wrong order."], "caution": "Some of these results are doubtful; see the notes after them.", "structure": {"cell": {"a": 7.801, "c": 18.274}, "sites": [["Li", "9d", 0.5, 0, 0.5], ["Cr", "3a", 0, 0, 0], ["Pu", "9e", 0.5, 0, 0], ["S", "6c", 0, 0, 0.2477], ["S", "18h", 0.1505, 0.8495, 0.0774]], "relaxed_in": "r²SCAN", "starting_structure": "a calculated one from the Alexandria database"}, "values": {"band_gap_eV": 0.8, "gap_type": "indirect", "least_direct_gap_eV": 1.14, "band_gap_with_spin_orbit_eV": null}, "ground_state": {"method": "r²SCAN", "program": "dft", "energy_above_hull_meV_per_atom": 52, "band_gap_eV": 0.0, "band_gap_with_spin_orbit_eV": 0.0, "magnetic_order": "antiferromagnetic", "kind_of_order_is_decided_in_this_method": false}, "notes_on_the_results": {"notes": ["HSE06's state is the lower of two that were found with the d or f orbitals filled differently, by 11 meV per atom.", "The structure was relaxed as a metal's, since r²SCAN leaves it no gap.", "The remaining notes are on the crystal's structure and ground state.", "The ground state's moments on plutonium are the spins alone, without the orbital moments that spin–orbit coupling brings. The real moments on plutonium, and their order, may be quite different, or they may vanish.", "The magnetic order is undecided, since the lowest states are too close to rank with confidence.", "An earlier run with moments ended about 18 meV per atom below the ground state that is given, in a state of the electrons that the final runs didn't find again. So the crystal's energy is probably too high by about that, and the differences between its magnetic orders are in doubt.", "In its magnetic order, a distortion strains the crystal by up to 0.7% and shifts atoms by up to 0.03 Å, which is averaged out in the structure that is given.", "The ground state's Fermi level lies about 0.1 eV below a gap of about 0.3 eV, with 2 holes between them for every 30 atoms. r²SCAN puts the filled 5f levels of plutonium too high and the empty ones too low, which can close a gap."]}, "run_times": {"this_property": ["HSE06 single point with band energies, 2 runs (30 atoms, 30 k-points, bands at 8 k-points, spin-polarised): 87 min to 2.8 h each on 32 vCPUs.", "PBEsol+U single point, 6 runs (30 atoms, 4 k-points, spin-polarised): 29 s to 5.0 min each on 4 vCPUs (Intel Xeon), summing to 8.6 min.", "PBEsol+U search for the lowest filling of the orbitals (30 atoms, 4 k-points, spin-polarised, light settings): 5.3 min on 4 vCPUs (Intel Xeon).", "Together these used 137 vCPU-hours."]}}